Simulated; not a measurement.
{"formula": "Cd0.625Zn0.375S", "space_group": "P6_3mc", "property": "random alloy", "of": {"alloy": "Cd1-xZnxS", "x": 0.375}, "method": {"name": "r²SCAN+rVV10 on a special quasirandom cell of 96 atoms, at 0 K and without the entropy of mixing; the gap is HSE06's without spin–orbit coupling, self-consistent on one k-point, plus what a dense mesh adds in the end members, and with degenerate band edges averaged", "program": "The DFT code, and icet 4.0 for the arrangement", "known_error": "In our tests on 14 alloys of tetrahedral semiconductors, the gap (with spin–orbit coupling, where that was calculated) was on average 0.2 eV narrower than the measured one (mostly at low temperature); outside the nitrides the bowing was on average 0.1 eV off, and usually too small; and six alloys' interaction parameters lay on average 0.03 eV from those fitted to phase diagrams, usually above."}, "notes": ["The distances are means over each shared site's 4 nearest atoms.", "The formation energy is relative to hcp Cd, hcp Zn and orthorhombic S₈.", "Our list of phases has no other structure of this formula, so none was compared."], "values": {"band_gap_eV": 2.55, "band_gap_with_spin_orbit_eV": 2.54, "gap_type": "direct", "valence_top_at": "Γ", "conduction_bottom_at": "Γ", "bowing_at_this_x_eV": 0.68, "end_members_gaps_in_this_structure_eV": {"CdS": 2.23, "ZnS": 3.5}, "mixing_energy_meV_per_atom": 14.7, "interaction_parameter_eV_per_shared_site": 0.125, "formation_energy_eV_per_atom": -0.84, "density_g_per_cm3": 4.63, "volume_Å3_per_atom": 22.75, "volume_above_vegards_law_percent": -0.2, "mean_nearest_neighbour_distances_Å": {"Cd–S": 2.52, "Zn–S": 2.35}}, "structure": {"cell": {"a": 4.007, "c": 6.544}, "sites": [[{"Cd": 0.625, "Zn": 0.375}, "2b", "1/3", "2/3", 0], ["S", "2b", "1/3", "2/3", 0.3755]], "relaxed_in": "r²SCAN+rVV10", "starting_structure": "one between the relaxed CdS and ZnS, both begun in the structure of CdS, which is a measured one from the Crystallography Open Database"}, "ground_state": {"method": "r²SCAN+rVV10", "program": "dft", "energy_above_hull_meV_per_atom": 15}, "notes_on_the_results": {"notes": ["The structure is the supercell's average, in CdS's symmetry, and the atoms lie up to 0.25 Å from its sites. A learned potential took the relaxation's first steps, and DFT finished it."]}, "run_times": {"this_property": ["r²SCAN+rVV10 single point, 6 runs (4 atoms): from 3 s (600 k-points) to 17 s (144 k-points, spin-polarised) on 4 vCPUs, summing to 53 s.", "r²SCAN+rVV10 relaxation, 2 runs (4 atoms, 144 k-points, 4 steps): 8 to 16 s each on 4 vCPUs.", "r²SCAN+rVV10 relaxation (96 atoms, 2×2×2 k-mesh, 4 steps): 16 min on 16 vCPUs (AMD EPYC).", "r²SCAN+rVV10 single point with band energies, 6 runs (4 atoms): from 3 s (144 k-points, bands at 3 k-points) to 14 s (24 k-points, bands at 1 k-point) on 4 vCPUs, summing to 49 s.", "r²SCAN+rVV10 single point with band energies (96 atoms, 1 k-point, bands at 1 k-point): 77 s on 16 vCPUs (AMD EPYC).", "The learned potential PET-MAD, first guess at the structure, which DFT may not use (4 atoms): 13 s on 4 vCPUs (AMD EPYC).", "The learned potential PET-MAD, relaxations of the shaken end members, with the choice of their supercell (96 atoms): 50 s on 4 vCPUs (AMD EPYC).", "HSE06 single point with band energies, 4 runs (4 atoms, bands at 1 k-point): from 7 s (144 k-points) to 45 s (24 k-points) on 16 vCPUs (AMD EPYC), summing to 92 s.", "icet and the learned potential PET-MAD, search for a special quasirandom structure, and its relaxation to start DFT from (96 atoms): 65 s on 4 vCPUs (AMD EPYC).", "r²SCAN+rVV10+SOC single point with band energies, 2 runs (4 atoms, 24 k-points, bands at 1 k-point): 23 to 29 s each on 4 vCPUs (Intel Xeon).", "HSE06 single point with unfolded bands (96 atoms, 1 k-point, bands at 1 k-point): 15 min on 32 vCPUs (Intel Xeon).", "Together these used 13 vCPU-hours.", "Its runs, timed or not, include those on its pure end members."]}}